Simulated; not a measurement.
{"formula": "NbNi15Sn4", "space_group": "P4/mmm", "property": "Mössbauer parameters", "of": {"nucleus": "119Sn"}, "method": {"name": "r²SCAN", "program": "dft", "known_error": "In our tests its isomer shifts missed 27 measured ones by 0.12 mm/s on average, and its splittings were typically a quarter off, and too large for tin(II)."}, "notes": ["The parameters are for atoms at rest. Velocities are for the γ ray of 23.87 keV. The splitting has the sign of eQVzz, for the excited level's tabulated quadrupole moment Q of −132 mb (Stone, IAEA, INDC(NDS)-0833, 2021). A site's number counts its element's sites in the structure's order.", "The isomer shift is against CaSnO₃ or SnO₂, from the density at the nucleus by a straight line that is fitted to the measured shifts of 27 sites. How well it ranks similar crystals hasn't been tested.", "Spin–orbit coupling is left out, which can move the gradients at and beside Sn. In our tests it moved some heavy elements' by next to nothing, and Bi's in Bi₂Se₃ by over half."], "values": {"sites": {"Sn1": {"isomer_shift_mm_per_s": 1.37, "quadrupole_splitting_mm_per_s": -0.11, "Vzz_1e21_V_per_m2": 1.32, "asymmetry": 0, "Vzz_axis": "along c"}, "Sn2": {"isomer_shift_mm_per_s": 1.39, "quadrupole_splitting_mm_per_s": -0.01, "Vzz_1e21_V_per_m2": 0.073, "asymmetry": 0, "Vzz_axis": "along c"}}, "mean_isomer_shift_mm_per_s": 1.38}, "structure": {"cell": {"a": 3.682, "c": 18.344}, "sites": [["Nb", "1a", 0, 0, 0], ["Ni", "1c", 0.5, 0.5, 0], ["Ni", "2e", 0, 0.5, 0.5], ["Ni", "2h", 0.5, 0.5, 0.197], ["Ni", "2h", 0.5, 0.5, 0.3987], ["Ni", "4i", 0, 0.5, 0.0956], ["Ni", "4i", 0, 0.5, 0.2985], ["Sn", "2g", 0, 0, 0.1993], ["Sn", "2g", 0, 0, 0.3999]], "relaxed_in": "r²SCAN", "starting_structure": "a calculated one from the Alexandria database"}, "ground_state": {"method": "r²SCAN", "program": "dft", "energy_above_hull_meV_per_atom": 0, "magnetic_order": "none"}, "notes_on_the_results": {"notes": ["By Löwdin's projections, Sn1's valence shell holds 1.46 s and 3.08 p electrons, of which the p orbital along the axis of Vzz holds 1.03 electrons, and the two across it 1.03 each on average; Sn2's valence shell holds 1.47 s and 3.04 p electrons, of which the p orbital along the axis of Vzz holds 1.01 electrons, and the two across it 1.01 each on average. These counts move charge from anions to cations, so they compare only between sites with like neighbours, and to about 0.03 electron. In our tests an imbalance of under 0.2 electron followed the gradient poorly. In a few test crystals an s electron was worth about +3.6 mm/s of shift, and a p electron −0.4."]}, "run_times": {"this_property": ["r²SCAN single point with electric field gradients, 2 runs (20 atoms): 24 s (392 k-points) and 62 s (864 k-points) on 16 vCPUs.", "r²SCAN single point (20 atoms, 900 k-points): 39 s on 16 vCPUs (AMD EPYC).", "Together these used 33 vCPU-minutes."]}}